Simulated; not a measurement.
{"formula": "ZnTiO3", "space_group": "R-3", "property": "vacancy", "of": {"defect": "O vacancy", "charge": 0}, "method": {"name": "r²SCAN supercell, relaxed in a fixed cell", "program": "dft", "known_error": "In 25 pure metals the vacancy's energy was 0.3 eV from the measured one on average and up to 1.1 eV off, and O's in twelve oxides 0.8 eV and up to 1.9; no alloy or metallic compound was checked, and of magnetic compounds only two oxides, whose O vacancies were 0.3 and 0.9 eV too high."}, "notes": ["It is in a supercell of 80 atoms that repeats every 10.1 Å.", "In the compound the chemical potential of O is at most its element's, and wherever it is lower, the vacancy costs less by as much.", "Only the neutral defect was calculated, though in a crystal with a gap a charged one may cost less.", "The remaining notes are on the crystal's structure and ground state.", "In a wide-gap oxide of Ti, V, Nb, Ta, Mo or W, the gap in r²SCAN is typically 0 to 15% below the measured edge of absorption, by our tests."], "caution": "The crystal's structure or ground state is in some doubt; see the notes after the results.", "values": {"formation_energy_with_its_atom_put_in_its_element_eV": 5.42, "the_same_with_no_atom_moved_eV": 5.85, "element_as": "O₂ molecules", "change_of_net_moment_muB": 0.0}, "structure": {"cell": {"a": 5.071, "c": 13.874}, "sites": [["Zn", "6c", 0, 0, 0.1395], ["Ti", "6c", 0, 0, 0.3542], ["O", "18f", 0.0163, 0.3702, 0.9209]], "relaxed_in": "r²SCAN", "starting_structure": "a calculated one from the Materials Project"}, "ground_state": {"method": "r²SCAN", "program": "dft", "energy_above_hull_meV_per_atom": 9, "magnetic_order": "none"}, "notes_on_the_results": {"notes": ["Relaxing moves the nearest atoms: 2 Ti by 0.05 to 0.17 Å outwards; 2 Zn by 0.04 to 0.61 Å inwards. The distances that shorten by 0.4 Å or more, to under 3.6 Å, are 1 Ti–Zn from 3.36 to 2.94 Å, 1 Ti–Zn from 3.68 to 3.14 Å and 2 O–Zn from 3.55 to 3.10 Å.", "The crystal's gap in r²SCAN is 3.48 eV, and the vacancy leaves 2.0 electrons in it, about 1.7 eV above the valence band.", "A learned potential (PET-OMat) gave DFT its first guess, and found no other low minimum by pushing the atoms around this vacancy. From the undistorted crystal, DFT reached the same energy.", "The remaining notes are on the crystal's structure and ground state.", "Only estimates put some other structures of this formula higher, so one may still be lower. They rest partly on a stored DFT result in the DFT code's r²SCAN, and partly on structures that a learned potential relaxed, and DFT didn't."]}, "run_times": {"this_property": ["The learned potential PET-OMat, relaxations of a supercell with a vacancy (79 atoms, 1 defect position): 31 s on 16 vCPUs (Intel Xeon).", "r²SCAN relaxation in a fixed cell, 3 runs (2×2×2 k-mesh): from 25 s (80 atoms, 5 steps) to 55 s (79 atoms, 10 steps) on 16 vCPUs (AMD EPYC), summing to 2.0 min.", "r²SCAN single point, 6 runs (79 atoms): from 18 s (2×2×2 k-mesh) to 45 s (25 k-points) on 16 vCPUs (AMD EPYC), summing to 3.5 min.", "r²SCAN single point, 2 runs (10 atoms): 5 s (200 k-points) and 5 s (4×4×4 k-mesh) on 4 vCPUs (AMD EPYC).", "Together these used 97 vCPU-minutes.", "Its runs, timed or not, include those on the perfect crystal, but not any shared ones behind its element's energy."]}}